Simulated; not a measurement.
{"material": "Br in Ti", "family": "solutes and basal stacking faults in ruthenium and titanium", "design": {"metal": "Ti", "solute": "Br"}, "subject": "A solute's effect on the basal stacking fault I₂ of an hcp metal", "method": "The DFT code: r²SCAN with PAW at 420 eV and Gaussian smearing of 0.2 eV, extrapolated to none. Periodic stacks of six basal layers of four atoms, with and without the intrinsic fault I₂, have their atoms relaxed in a fixed cell, on a mesh of 17×17×6 k-points in Ru and 15×15×6 in Ti. A solute's volume comes from the stress in a crystal of 96 atoms, which the learned potential PET-OMat (for Ru) or PET-MAD (for Ti) relaxes first. V, Cr, Mn, Fe and Co are given a starting spin. If that potential finds that a rattle lowers any stack with the solute, all four start from its rattled minima, on a coarser mesh.", "check_against_measurements": {"summary": "No measured slope was found for any hcp metal, so the checks are on others. Five solutes' slopes in Cu and Ag were off by 60% of their size, and the ratio between two pure fcc metals' faults by about 30%. A sixth slope, of Mg in Al (Kritzinger 1967), whose measured change is within its own error, was missed by 36 mJ/m² for each at.%. The one hcp metal with a measured fault, Co, came out with the wrong sign (−75 mJ/m², against 27, Korner 1983), and so isn't offered.", "properties": {"slope of the stacking-fault energy": {"bar": "unchecked", "least_change_taken_as_resolved": "20 mJ/m² per at.%"}}}, "limits": "All is at 0 K. The solute takes the place of a metal atom and lies at random, so it doesn't gather at the fault, and whether it would dissolve or precipitate isn't tested. Each solute has six images of itself two bond lengths away in its layer, with their spins parallel, and the slope is that between 0 and 4.2 at.%. A solute with spin starts from one state in each cell, and no lower one is sought.", "values": [{"property": "volume that one dissolved atom adds", "value": 1.038, "unit": "Å³"}, {"property": "stacking-fault energy of the pure metal", "value": 349.498, "unit": "mJ/m²"}, {"property": "slope of the stacking-fault energy", "value": -26.351, "unit": "mJ/m² per at.%"}], "report": "Ti is hcp here, with a = 2.935 Å, c = 4.637 Å and a bulk modulus of 118 GPa.\nIn the grain, Br (in place of one Ti, 12 neighbours at 2.92–2.98 Å and the next at 4.15) changes the volume by +1.04 Å³, or +6% of one Ti atom's. The learned potential PET-MAD relaxed that cell, and r²SCAN relaxed it further.\nAt 0 K, the intrinsic stacking fault of pure Ti costs 349.5 mJ/m². With Br as a quarter of the first, second or third layer from the fault, it costs 152.4, 254.4 or 312.3. Their mean, 239.7, stands for a random solution of 4.2 at.%, at that solution's own volume, so each at.% changes the fault's energy by -26.35 mJ/m².", "cells": [{"cell": "clean grain", "k_mesh": [5, 5, 4], "energy_eV": -240419.26746947475, "stress_GPa": [[-0.0823, -0.0, 0.0], [-0.0, -0.0823, 0.0], [0.0, 0.0, -0.0944]], "total_site_moment_bohr_magnetons": 0.0, "start_made_by": "the ideal lattice", "start_angstrom": {"symbols": ["Ti", "Ti", "Ti", "Ti", "Ti", "Ti", "Ti", "Ti", "Ti", "Ti", "Ti", "Ti", "Ti", "Ti", "Ti", "Ti", "Ti", "Ti", "Ti", "Ti", "Ti", "Ti", "Ti", "Ti", "Ti", "Ti", "Ti", "Ti", "Ti", "Ti", "Ti", "Ti", "Ti", "Ti", "Ti", "Ti", "Ti", "Ti", "Ti", "Ti", "Ti", "Ti", "Ti", "Ti", "Ti", "Ti", "Ti", "Ti", "Ti", "Ti", "Ti", "Ti", "Ti", "Ti", "Ti", "Ti", "Ti", "Ti", "Ti", "Ti", "Ti", "Ti", "Ti", "Ti", "Ti", "Ti", "Ti", "Ti", "Ti", "Ti", "Ti", "Ti", "Ti", "Ti", "Ti", "Ti", "Ti", "Ti", "Ti", "Ti", "Ti", "Ti", "Ti", "Ti", "Ti", "Ti", "Ti", "Ti", "Ti", "Ti", "Ti", "Ti", "Ti", "Ti", "Ti", "Ti"], "cell": [[11.7404, 0.0, 0.0], [-5.8702, 10.167485, 0.0], [0.0, 0.0, 13.9107]], "positions": [[0.0, 0.0, 0.0], [0.0, 1.694581, 2.31845], [0.0, 0.0, 4.6369], [0.0, 1.694581, 6.95535], [0.0, 0.0, 9.2738], [0.0, 1.694581, 11.59225], [-1.46755, 2.541871, 0.0], [-1.46755, 4.236452, 2.31845], [-1.46755, 2.541871, 4.6369], [-1.46755, 4.236452, 6.95535], [-1.46755, 2.541871, 9.2738], [-1.46755, 4.236452, 11.59225], [-2.9351, 5.083742, 0.0], [-2.9351, 6.778323, 2.31845], [-2.9351, 5.083742, 4.6369], [-2.9351, 6.778323, 6.95535], [-2.9351, 5.083742, 9.2738], [-2.9351, 6.778323, 11.59225], [-4.40265, 7.625613, 0.0], [-4.40265, 9.320194, 2.31845], [-4.40265, 7.625613, 4.6369], [-4.40265, 9.320194, 6.95535], [-4.40265, 7.625613, 9.2738], [-4.40265, 9.320194, 11.59225], [2.9351, 0.0, 0.0], [2.9351, 1.694581, 2.31845], [2.9351, 0.0, 4.6369], [2.9351, 1.694581, 6.95535], [2.9351, 0.0, 9.2738], [2.9351, 1.694581, 11.59225], [1.46755, 2.541871, 0.0], [1.46755, 4.236452, 2.31845], [1.46755, 2.541871, 4.6369], [1.46755, 4.236452, 6.95535], [1.46755, 2.541871, 9.2738], [1.46755, 4.236452, 11.59225], [0.0, 5.083742, 0.0], [0.0, 6.778323, 2.31845], [0.0, 5.083742, 4.6369], [0.0, 6.778323, 6.95535], [0.0, 5.083742, 9.2738], [0.0, 6.778323, 11.59225], [-1.46755, 7.625613, 0.0], [-1.46755, 9.320194, 2.31845], [-1.46755, 7.625613, 4.6369], [-1.46755, 9.320194, 6.95535], [-1.46755, 7.625613, 9.2738], [-1.46755, 9.320194, 11.59225], [5.8702, 0.0, 0.0], [5.8702, 1.694581, 2.31845], [5.8702, 0.0, 4.6369], [5.8702, 1.694581, 6.95535], [5.8702, 0.0, 9.2738], [5.8702, 1.694581, 11.59225], [4.40265, 2.541871, 0.0], [4.40265, 4.236452, 2.31845], [4.40265, 2.541871, 4.6369], [4.40265, 4.236452, 6.95535], [4.40265, 2.541871, 9.2738], [4.40265, 4.236452, 11.59225], [2.9351, 5.083742, 0.0], [2.9351, 6.778323, 2.31845], [2.9351, 5.083742, 4.6369], [2.9351, 6.778323, 6.95535], [2.9351, 5.083742, 9.2738], [2.9351, 6.778323, 11.59225], [1.46755, 7.625613, 0.0], [1.46755, 9.320194, 2.31845], [1.46755, 7.625613, 4.6369], [1.46755, 9.320194, 6.95535], [1.46755, 7.625613, 9.2738], [1.46755, 9.320194, 11.59225], [8.8053, 0.0, 0.0], [8.8053, 1.694581, 2.31845], [8.8053, 0.0, 4.6369], [8.8053, 1.694581, 6.95535], [8.8053, 0.0, 9.2738], [8.8053, 1.694581, 11.59225], [7.33775, 2.541871, 0.0], [7.33775, 4.236452, 2.31845], [7.33775, 2.541871, 4.6369], [7.33775, 4.236452, 6.95535], [7.33775, 2.541871, 9.2738], [7.33775, 4.236452, 11.59225], [5.8702, 5.083742, 0.0], [5.8702, 6.778323, 2.31845], [5.8702, 5.083742, 4.6369], [5.8702, 6.778323, 6.95535], [5.8702, 5.083742, 9.2738], [5.8702, 6.778323, 11.59225], [4.40265, 7.625613, 0.0], [4.40265, 9.320194, 2.31845], [4.40265, 7.625613, 4.6369], [4.40265, 9.320194, 6.95535], [4.40265, 7.625613, 9.2738], [4.40265, 9.320194, 11.59225]]}, "relaxed_by_dft_angstrom": {"symbols": ["Ti", "Ti", "Ti", "Ti", "Ti", "Ti", "Ti", "Ti", "Ti", "Ti", "Ti", "Ti", "Ti", "Ti", "Ti", "Ti", "Ti", "Ti", "Ti", "Ti", "Ti", "Ti", "Ti", "Ti", "Ti", "Ti", "Ti", "Ti", "Ti", "Ti", "Ti", "Ti", "Ti", "Ti", "Ti", "Ti", "Ti", "Ti", "Ti", "Ti", "Ti", "Ti", "Ti", "Ti", "Ti", "Ti", "Ti", "Ti", "Ti", "Ti", "Ti", "Ti", "Ti", "Ti", "Ti", "Ti", "Ti", "Ti", "Ti", "Ti", "Ti", "Ti", "Ti", "Ti", "Ti", "Ti", "Ti", "Ti", "Ti", "Ti", "Ti", "Ti", "Ti", "Ti", "Ti", "Ti", "Ti", "Ti", "Ti", "Ti", "Ti", "Ti", "Ti", "Ti", "Ti", "Ti", "Ti", "Ti", "Ti", "Ti", "Ti", "Ti", "Ti", "Ti", "Ti", "Ti"], "cell": [[11.7404, 0.0, 0.0], [-5.8702, 10.167485, 0.0], [0.0, 0.0, 13.9107]], "positions": [[-0.0, -0.0, -0.0], [0.0, 1.694581, 2.31845], [-0.0, -0.0, 4.6369], [0.0, 1.694581, 6.95535], [-0.0, -0.0, 9.2738], [0.0, 1.694581, 11.59225], [-1.46755, 2.541871, -0.0], [-1.46755, 4.236452, 2.31845], [-1.46755, 2.541871, 4.6369], [-1.46755, 4.236452, 6.95535], [-1.46755, 2.541871, 9.2738], [-1.46755, 4.236452, 11.59225], [-2.9351, 5.083742, -0.0], [-2.9351, 6.778323, 2.31845], [-2.9351, 5.083742, 4.6369], [-2.9351, 6.778323, 6.95535], [-2.9351, 5.083742, 9.2738], [-2.9351, 6.778323, 11.59225], [-4.40265, 7.625613, -0.0], [-4.40265, 9.320194, 2.31845], [-4.40265, 7.625613, 4.6369], [-4.40265, 9.320194, 6.95535], [-4.40265, 7.625613, 9.2738], [-4.40265, 9.320194, 11.59225], [2.9351, -0.0, -0.0], [2.9351, 1.694581, 2.31845], [2.9351, -0.0, 4.6369], [2.9351, 1.694581, 6.95535], [2.9351, -0.0, 9.2738], [2.9351, 1.694581, 11.59225], [1.46755, 2.541871, -0.0], [1.46755, 4.236452, 2.31845], [1.46755, 2.541871, 4.6369], [1.46755, 4.236452, 6.95535], [1.46755, 2.541871, 9.2738], [1.46755, 4.236452, 11.59225], [-0.0, 5.083742, -0.0], [-0.0, 6.778323, 2.31845], [-0.0, 5.083742, 4.6369], [-0.0, 6.778323, 6.95535], [-0.0, 5.083742, 9.2738], [-0.0, 6.778323, 11.59225], [-1.46755, 7.625613, -0.0], [-1.46755, 9.320194, 2.31845], [-1.46755, 7.625613, 4.6369], [-1.46755, 9.320194, 6.95535], [-1.46755, 7.625613, 9.2738], [-1.46755, 9.320194, 11.59225], [5.8702, -0.0, -0.0], [5.8702, 1.694581, 2.31845], [5.8702, -0.0, 4.6369], [5.8702, 1.694581, 6.95535], [5.8702, -0.0, 9.2738], [5.8702, 1.694581, 11.59225], [4.40265, 2.541871, -0.0], [4.40265, 4.236452, 2.31845], [4.40265, 2.541871, 4.6369], [4.40265, 4.236452, 6.95535], [4.40265, 2.541871, 9.2738], [4.40265, 4.236452, 11.59225], [2.9351, 5.083742, -0.0], [2.9351, 6.778323, 2.31845], [2.9351, 5.083742, 4.6369], [2.9351, 6.778323, 6.95535], [2.9351, 5.083742, 9.2738], [2.9351, 6.778323, 11.59225], [1.46755, 7.625613, -0.0], [1.46755, 9.320194, 2.31845], [1.46755, 7.625613, 4.6369], [1.46755, 9.320194, 6.95535], [1.46755, 7.625613, 9.2738], [1.46755, 9.320194, 11.59225], [8.8053, -0.0, -0.0], [8.8053, 1.694581, 2.31845], [8.8053, -0.0, 4.6369], [8.8053, 1.694581, 6.95535], [8.8053, -0.0, 9.2738], [8.8053, 1.694581, 11.59225], [7.33775, 2.541871, -0.0], [7.33775, 4.236452, 2.31845], [7.33775, 2.541871, 4.6369], [7.33775, 4.236452, 6.95535], [7.33775, 2.541871, 9.2738], [7.33775, 4.236452, 11.59225], [5.8702, 5.083742, -0.0], [5.8702, 6.778323, 2.31845], [5.8702, 5.083742, 4.6369], [5.8702, 6.778323, 6.95535], [5.8702, 5.083742, 9.2738], [5.8702, 6.778323, 11.59225], [4.40265, 7.625613, -0.0], [4.40265, 9.320194, 2.31845], [4.40265, 7.625613, 4.6369], [4.40265, 9.320194, 6.95535], [4.40265, 7.625613, 9.2738], [4.40265, 9.320194, 11.59225]]}}, {"cell": "grain with one Br", "site": "in place of one Ti, 12 neighbours at 2.92–2.98 Å and the next at 4.15", "energy_from_the_grain_eV": 0.0, "k_mesh": [5, 5, 4], "energy_eV": -240706.689909077, "stress_GPa": [[-0.0921, -0.0, -0.0], [-0.0, -0.0855, -0.0], [-0.0, -0.0, -0.3017]], "total_site_moment_bohr_magnetons": 0.0, "start_made_by": "relaxation in the learned potential PET-MAD", "start_angstrom": {"symbols": ["Br", "Ti", "Ti", "Ti", "Ti", "Ti", "Ti", "Ti", "Ti", "Ti", "Ti", "Ti", "Ti", "Ti", "Ti", "Ti", "Ti", "Ti", "Ti", "Ti", "Ti", "Ti", "Ti", "Ti", "Ti", "Ti", "Ti", "Ti", "Ti", "Ti", "Ti", "Ti", "Ti", "Ti", "Ti", "Ti", "Ti", "Ti", "Ti", "Ti", "Ti", "Ti", "Ti", "Ti", "Ti", "Ti", "Ti", "Ti", "Ti", "Ti", "Ti", "Ti", "Ti", "Ti", "Ti", "Ti", "Ti", "Ti", "Ti", "Ti", "Ti", "Ti", "Ti", "Ti", "Ti", "Ti", "Ti", "Ti", "Ti", "Ti", "Ti", "Ti", "Ti", "Ti", "Ti", "Ti", "Ti", "Ti", "Ti", "Ti", "Ti", "Ti", "Ti", "Ti", "Ti", "Ti", "Ti", "Ti", "Ti", "Ti", "Ti", "Ti", "Ti", "Ti", "Ti", "Ti"], "cell": [[11.7404, 0.0, 0.0], [-5.8702, 10.167485, 0.0], [0.0, 0.0, 13.9107]], "positions": [[0.000944, 0.039002, 0.004883], [0.000944, 1.712576, 2.338765], [0.000944, 0.00019, 4.594346], [0.000944, 1.687267, 6.960233], [0.000944, 0.00019, 9.326121], [0.000944, 1.712576, 11.581702], [-1.518935, 2.552547, 0.004883], [-1.468264, 4.229871, 2.321681], [-1.457935, 2.543988, 4.645869], [-1.46224, 4.244306, 6.960233], [-1.457935, 2.543988, 9.274597], [-1.468264, 4.229871, 11.598786], [-2.921752, 5.091076, 0.004883], [-2.943361, 6.788302, 2.321093], [-2.939069, 5.083052, 4.637869], [-2.929635, 6.785915, 6.960233], [-2.939069, 5.083052, 9.282598], [-2.943361, 6.788302, 11.599373], [-4.419858, 7.575229, 0.004883], [-4.394204, 9.322051, 2.333259], [-4.396264, 7.635877, 4.643981], [-4.410704, 9.330056, 6.960233], [-4.396264, 7.635877, 9.276485], [-4.394204, 9.322051, 11.587207], [2.97295, 0.043225, 0.004883], [2.955996, 1.711085, 2.358186], [2.930881, -0.006763, 4.644435], [2.939128, 1.700128, 6.960233], [2.930881, -0.006763, 9.276032], [2.955996, 1.711085, 11.562281], [1.520823, 2.552547, 0.004883], [1.470152, 4.229871, 2.321681], [1.459824, 2.543988, 4.645869], [1.464128, 4.244306, 6.960233], [1.459824, 2.543988, 9.274597], [1.470152, 4.229871, 11.598786], [0.000944, 5.057114, 0.004883], [0.000944, 6.782899, 2.303973], [0.000944, 5.090736, 4.636019], [0.000944, 6.782109, 6.960233], [0.000944, 5.090736, 9.284447], [0.000944, 6.782899, 11.616493], [-1.489424, 7.640989, 0.004883], [-1.474993, 9.331091, 2.321547], [-1.460498, 7.62371, 4.636274], [-1.465711, 9.319988, 6.960233], [-1.460498, 7.62371, 9.284193], [-1.474993, 9.331091, 11.598919], [5.871144, -0.011483, 0.004883], [5.871144, 1.699915, 2.314448], [5.871144, 0.008367, 4.637486], [5.871144, 1.696513, 6.960233], [5.871144, 0.008367, 9.28298], [5.871144, 1.699915, 11.606019], [4.39175, 2.537758, 0.004883], [4.403801, 4.242629, 2.315421], [4.409314, 2.547462, 4.648808], [4.400513, 4.242993, 6.960233], [4.409314, 2.547462, 9.271659], [4.403801, 4.242629, 11.605046], [2.923641, 5.091076, 0.004883], [2.94525, 6.788302, 2.321093], [2.940957, 5.083052, 4.637869], [2.931523, 6.785915, 6.960233], [2.940957, 5.083052, 9.282598], [2.94525, 6.788302, 11.599373], [1.491313, 7.640989, 0.004883], [1.476881, 9.331091, 2.321547], [1.462387, 7.62371, 4.636274], [1.467599, 9.319988, 6.960233], [1.462387, 7.62371, 9.284193], [1.476881, 9.331091, 11.598919], [8.769338, 0.043225, 0.004883], [8.786293, 1.711085, 2.358186], [8.811408, -0.006763, 4.644435], [8.803161, 1.700128, 6.960233], [8.811408, -0.006763, 9.276032], [8.786293, 1.711085, 11.562281], [7.350538, 2.537758, 0.004883], [7.338488, 4.242629, 2.315421], [7.332975, 2.547462, 4.648808], [7.341775, 4.242993, 6.960233], [7.332975, 2.547462, 9.271659], [7.338488, 4.242629, 11.605046], [5.871144, 5.098358, 0.004883], [5.871144, 6.763499, 2.356551], [5.871144, 5.079412, 4.648945], [5.871144, 6.78146, 6.960233], [5.871144, 5.079412, 9.271522], [5.871144, 6.763499, 11.563915], [4.421747, 7.575229, 0.004883], [4.396092, 9.322051, 2.333259], [4.398153, 7.635877, 4.643981], [4.412592, 9.330056, 6.960233], [4.398153, 7.635877, 9.276485], [4.396092, 9.322051, 11.587207]]}, "relaxed_by_dft_angstrom": {"symbols": ["Br", "Ti", "Ti", "Ti", "Ti", "Ti", "Ti", "Ti", "Ti", "Ti", "Ti", "Ti", "Ti", "Ti", "Ti", "Ti", "Ti", "Ti", "Ti", "Ti", "Ti", "Ti", "Ti", "Ti", "Ti", "Ti", "Ti", "Ti", "Ti", "Ti", "Ti", "Ti", "Ti", "Ti", "Ti", "Ti", "Ti", "Ti", "Ti", "Ti", "Ti", "Ti", "Ti", "Ti", "Ti", "Ti", "Ti", "Ti", "Ti", "Ti", "Ti", "Ti", "Ti", "Ti", "Ti", "Ti", "Ti", "Ti", "Ti", "Ti", "Ti", "Ti", "Ti", "Ti", "Ti", "Ti", "Ti", "Ti", "Ti", "Ti", "Ti", "Ti", "Ti", "Ti", "Ti", "Ti", "Ti", "Ti", "Ti", "Ti", "Ti", "Ti", "Ti", "Ti", "Ti", "Ti", "Ti", "Ti", "Ti", "Ti", "Ti", "Ti", "Ti", "Ti", "Ti", "Ti"], "cell": [[11.7404, 0.0, 0.0], [-5.8702, 10.167485, 0.0], [0.0, 0.0, 13.9107]], "positions": [[0.000944, 0.01326, 0.004883], [0.000944, 1.731858, 2.367524], [0.000944, 0.002797, 4.606322], [0.000944, 1.680069, 6.960233], [0.000944, 0.002797, 9.314144], [0.000944, 1.731858, 11.552943], [-1.516785, 2.549854, 0.004883], [-1.474842, 4.222199, 2.328372], [-1.456217, 2.546547, 4.645194], [-1.464158, 4.244065, 6.960233], [-1.456217, 2.546547, 9.275272], [-1.474842, 4.222199, 11.592094], [-2.923869, 5.092707, 0.004883], [-2.952592, 6.78358, 2.327927], [-2.939158, 5.085726, 4.641868], [-2.929549, 6.781878, 6.960233], [-2.939158, 5.085726, 9.278599], [-2.952592, 6.78358, 11.592539], [-4.417486, 7.582706, 0.004883], [-4.374644, 9.310474, 2.359448], [-4.394384, 7.640382, 4.644756], [-4.416931, 9.333299, 6.960233], [-4.394384, 7.640382, 9.275711], [-4.374644, 9.310474, 11.561018], [2.970801, 0.039998, 0.004883], [2.963223, 1.714483, 2.359668], [2.93077, -0.005499, 4.644194], [2.935936, 1.696848, 6.960233], [2.93077, -0.005499, 9.276272], [2.963223, 1.714483, 11.560798], [1.518673, 2.549854, 0.004883], [1.476731, 4.222199, 2.328372], [1.458105, 2.546547, 4.645194], [1.466046, 4.244065, 6.960233], [1.458105, 2.546547, 9.275272], [1.476731, 4.222199, 11.592094], [0.000944, 5.062657, 0.004883], [0.000944, 6.779349, 2.302395], [0.000944, 5.09957, 4.635112], [0.000944, 6.78086, 6.960233], [0.000944, 5.09957, 9.285355], [0.000944, 6.779349, 11.618072], [-1.484183, 7.638425, 0.004883], [-1.476823, 9.336498, 2.328557], [-1.455188, 7.623142, 4.635125], [-1.464507, 9.318547, 6.960233], [-1.455188, 7.623142, 9.285341], [-1.476823, 9.336498, 11.59191], [5.871144, -0.008224, 0.004883], [5.871144, 1.712107, 2.322209], [5.871144, 0.010627, 4.642028], [5.871144, 1.693008, 6.960233], [5.871144, 0.010627, 9.278438], [5.871144, 1.712107, 11.598257], [4.401885, 2.54478, 0.004883], [4.417535, 4.233148, 2.321773], [4.41173, 2.551217, 4.649799], [4.399408, 4.242382, 6.960233], [4.41173, 2.551217, 9.270668], [4.417535, 4.233148, 11.598693], [2.925758, 5.092707, 0.004883], [2.95448, 6.78358, 2.327927], [2.941047, 5.085726, 4.641868], [2.931437, 6.781878, 6.960233], [2.941047, 5.085726, 9.278599], [2.95448, 6.78358, 11.592539], [1.486072, 7.638425, 0.004883], [1.478711, 9.336498, 2.328557], [1.457076, 7.623142, 4.635125], [1.466396, 9.318547, 6.960233], [1.457076, 7.623142, 9.285341], [1.478711, 9.336498, 11.59191], [8.771487, 0.039998, 0.004883], [8.779065, 1.714483, 2.359668], [8.811519, -0.005499, 4.644194], [8.806353, 1.696848, 6.960233], [8.811519, -0.005499, 9.276272], [8.779065, 1.714483, 11.560798], [7.340404, 2.54478, 0.004883], [7.324753, 4.233148, 2.321773], [7.330559, 2.551217, 4.649799], [7.342881, 4.242382, 6.960233], [7.330559, 2.551217, 9.270668], [7.324753, 4.233148, 11.598693], [5.871144, 5.094169, 0.004883], [5.871144, 6.754897, 2.361611], [5.871144, 5.081355, 4.650092], [5.871144, 6.783883, 6.960233], [5.871144, 5.081355, 9.270375], [5.871144, 6.754897, 11.558855], [4.419374, 7.582706, 0.004883], [4.376532, 9.310474, 2.359448], [4.396272, 7.640382, 4.644756], [4.41882, 9.333299, 6.960233], [4.396272, 7.640382, 9.275711], [4.376532, 9.310474, 11.561018]]}}, {"cell": "close-packed stack, pure, with no fault", "k_mesh": [15, 15, 6], "energy_eV": -60104.81700104462, "stress_GPa": [[-0.0911, -0.0, 0.0], [-0.0, -0.0911, 0.0], [0.0, 0.0, -0.0926]], "total_site_moment_bohr_magnetons": 0.0, "start_made_by": "the ideal lattice", "start_angstrom": {"symbols": ["Ti", "Ti", "Ti", "Ti", "Ti", "Ti", "Ti", "Ti", "Ti", "Ti", "Ti", "Ti", "Ti", "Ti", "Ti", "Ti", "Ti", "Ti", "Ti", "Ti", "Ti", "Ti", "Ti", "Ti"], "cell": [[5.87, 0.0, 0.0], [2.935, 5.083569, 0.0], [0.0, 0.0, 13.911]], "positions": [[0.0, 0.0, 0.0], [7.3375, 4.236308, 2.3185], [1.4675, 2.541785, 0.0], [5.87, 1.694523, 2.3185], [2.935, 0.0, 0.0], [4.4025, 4.236308, 2.3185], [4.4025, 2.541785, 0.0], [2.935, 1.694523, 2.3185], [0.0, 0.0, 4.637], [7.3375, 4.236308, 6.9555], [1.4675, 2.541785, 4.637], [5.87, 1.694523, 6.9555], [2.935, 0.0, 4.637], [4.4025, 4.236308, 6.9555], [4.4025, 2.541785, 4.637], [2.935, 1.694523, 6.9555], [0.0, 0.0, 9.274], [7.3375, 4.236308, 11.5925], [1.4675, 2.541785, 9.274], [5.87, 1.694523, 11.5925], [2.935, 0.0, 9.274], [4.4025, 4.236308, 11.5925], [4.4025, 2.541785, 9.274], [2.935, 1.694523, 11.5925]]}, "relaxed_by_dft_angstrom": {"symbols": ["Ti", "Ti", "Ti", "Ti", "Ti", "Ti", "Ti", "Ti", "Ti", "Ti", "Ti", "Ti", "Ti", "Ti", "Ti", "Ti", "Ti", "Ti", "Ti", "Ti", "Ti", "Ti", "Ti", "Ti"], "cell": [[5.87, 0.0, 0.0], [2.935, 5.083569, 0.0], [0.0, 0.0, 13.911]], "positions": [[-0.0, 0.0, 0.0], [7.3375, 4.236308, 2.3185], [1.4675, 2.541785, 0.0], [5.87, 1.694523, 2.3185], [2.935, 0.0, 0.0], [4.4025, 4.236308, 2.3185], [4.4025, 2.541785, 0.0], [2.935, 1.694523, 2.3185], [-0.0, 0.0, 4.637], [7.3375, 4.236308, 6.9555], [1.4675, 2.541785, 4.637], [5.87, 1.694523, 6.9555], [2.935, 0.0, 4.637], [4.4025, 4.236308, 6.9555], [4.4025, 2.541785, 4.637], [2.935, 1.694523, 6.9555], [-0.0, 0.0, 9.274], [7.3375, 4.236308, 11.5925], [1.4675, 2.541785, 9.274], [5.87, 1.694523, 11.5925], [2.935, 0.0, 9.274], [4.4025, 4.236308, 11.5925], [4.4025, 2.541785, 9.274], [2.935, 1.694523, 11.5925]]}}, {"cell": "close-packed stack, pure, with a fault", "k_mesh": [15, 15, 6], "energy_eV": -60104.166062664975, "stress_GPa": [[0.0061, 0.0, -0.0003], [0.0, 0.0061, 0.0002], [-0.0003, 0.0002, -1.2946]], "total_site_moment_bohr_magnetons": 0.0, "start_made_by": "the ideal lattice", "start_angstrom": {"symbols": ["Ti", "Ti", "Ti", "Ti", "Ti", "Ti", "Ti", "Ti", "Ti", "Ti", "Ti", "Ti", "Ti", "Ti", "Ti", "Ti", "Ti", "Ti", "Ti", "Ti", "Ti", "Ti", "Ti", "Ti"], "cell": [[5.87, 0.0, 0.0], [2.935, 5.083569, 0.0], [-1.4675, 0.847262, 13.911]], "positions": [[0.0, 0.0, 0.0], [7.3375, 4.236308, 2.3185], [1.4675, 2.541785, 0.0], [5.87, 1.694523, 2.3185], [2.935, 0.0, 0.0], [4.4025, 4.236308, 2.3185], [4.4025, 2.541785, 0.0], [2.935, 1.694523, 2.3185], [2.935, 5.083569, 4.637], [1.4675, 4.236308, 6.9555], [1.4675, 2.541785, 4.637], [-0.0, 1.694523, 6.9555], [5.87, 5.083569, 4.637], [4.4025, 4.236308, 6.9555], [4.4025, 2.541785, 4.637], [2.935, 1.694523, 6.9555], [2.935, 5.083569, 9.274], [1.4675, 4.236308, 11.5925], [1.4675, 2.541785, 9.274], [-0.0, 1.694523, 11.5925], [5.87, 5.083569, 9.274], [4.4025, 4.236308, 11.5925], [4.4025, 2.541785, 9.274], [2.935, 1.694523, 11.5925]]}, "relaxed_by_dft_angstrom": {"symbols": ["Ti", "Ti", "Ti", "Ti", "Ti", "Ti", "Ti", "Ti", "Ti", "Ti", "Ti", "Ti", "Ti", "Ti", "Ti", "Ti", "Ti", "Ti", "Ti", "Ti", "Ti", "Ti", "Ti", "Ti"], "cell": [[5.87, 0.0, 0.0], [2.935, 5.083569, 0.0], [-1.4675, 0.847262, 13.911]], "positions": [[0.000113, -6.5e-05, 0.008602], [7.337815, 4.236126, 2.331054], [1.467613, 2.541719, 0.008602], [5.870315, 1.694342, 2.331054], [2.935113, -6.5e-05, 0.008602], [4.402815, 4.236126, 2.331054], [4.402613, 2.541719, 0.008602], [2.935315, 1.694342, 2.331054], [2.935317, 5.083386, 4.650367], [1.467183, 4.236491, 6.942133], [1.467817, 2.541601, 4.650367], [-0.000317, 1.694707, 6.942133], [5.870317, 5.083386, 4.650367], [4.402183, 4.236491, 6.942133], [4.402817, 2.541601, 4.650367], [2.934683, 1.694707, 6.942133], [2.934685, 5.083751, 9.261446], [1.467387, 4.236373, 11.583898], [1.467185, 2.541966, 9.261446], [-0.000113, 1.694589, 11.583898], [5.869685, 5.083751, 9.261446], [4.402387, 4.236373, 11.583898], [4.402185, 2.541966, 9.261446], [2.934887, 1.694589, 11.583898]]}}, {"cell": "close-packed stack, one Br, with no fault", "k_mesh": [15, 15, 6], "energy_eV": -60392.29642510518, "stress_GPa": [[0.5496, -0.0, -0.0], [-0.0, 0.5496, -0.0], [-0.0, -0.0, -0.342]], "total_site_moment_bohr_magnetons": 0.0, "start_made_by": "the ideal lattice", "start_angstrom": {"symbols": ["Br", "Ti", "Ti", "Ti", "Ti", "Ti", "Ti", "Ti", "Ti", "Ti", "Ti", "Ti", "Ti", "Ti", "Ti", "Ti", "Ti", "Ti", "Ti", "Ti", "Ti", "Ti", "Ti", "Ti"], "cell": [[5.876, 0.0, 0.0], [2.938, 5.088765, 0.0], [0.0, 0.0, 13.923]], "positions": [[0.0, 0.0, 0.0], [7.345, 4.240638, 2.3205], [1.469, 2.544383, 0.0], [5.876, 1.696255, 2.3205], [2.938, 0.0, 0.0], [4.407, 4.240638, 2.3205], [4.407, 2.544383, 0.0], [2.938, 1.696255, 2.3205], [0.0, 0.0, 4.641], [7.345, 4.240638, 6.9615], [1.469, 2.544383, 4.641], [5.876, 1.696255, 6.9615], [2.938, 0.0, 4.641], [4.407, 4.240638, 6.9615], [4.407, 2.544383, 4.641], [2.938, 1.696255, 6.9615], [0.0, 0.0, 9.282], [7.345, 4.240638, 11.6025], [1.469, 2.544383, 9.282], [5.876, 1.696255, 11.6025], [2.938, 0.0, 9.282], [4.407, 4.240638, 11.6025], [4.407, 2.544383, 9.282], [2.938, 1.696255, 11.6025]]}, "relaxed_by_dft_angstrom": {"symbols": ["Br", "Ti", "Ti", "Ti", "Ti", "Ti", "Ti", "Ti", "Ti", "Ti", "Ti", "Ti", "Ti", "Ti", "Ti", "Ti", "Ti", "Ti", "Ti", "Ti", "Ti", "Ti", "Ti", "Ti"], "cell": [[5.876, 0.0, 0.0], [2.938, 5.088765, 0.0], [0.0, 0.0, 13.923]], "positions": [[0.0, 0.0, -0.0], [7.314581, 4.223075, 2.351847], [1.506053, 2.52299, -0.0], [5.876, 1.731381, 2.351847], [2.938, 0.042785, -0.0], [4.437419, 4.223075, 2.351847], [4.369947, 2.52299, -0.0], [2.938, 1.696255, 2.416707], [0.0, 0.0, 4.593232], [7.358847, 4.248632, 6.9615], [1.457343, 2.551113, 4.648416], [5.876, 1.680266, 6.9615], [2.938, -0.01346, 4.648416], [4.393153, 4.248632, 6.9615], [4.418657, 2.551113, 4.648416], [2.938, 1.696255, 6.9615], [0.0, 0.0, 9.329768], [7.314581, 4.223075, 11.571153], [1.457343, 2.551113, 9.274584], [5.876, 1.731381, 11.571153], [2.938, -0.01346, 9.274584], [4.437419, 4.223075, 11.571153], [4.418657, 2.551113, 9.274584], [2.938, 1.696255, 11.506293]]}}, {"cell": "close-packed stack, one Br in layer 1 from a fault", "k_mesh": [15, 15, 6], "energy_eV": -60392.011950747445, "stress_GPa": [[0.6341, 0.0219, 0.0099], [0.0219, 0.6594, -0.0057], [0.0099, -0.0057, -0.9614]], "total_site_moment_bohr_magnetons": 0.0, "start_made_by": "the ideal lattice", "start_angstrom": {"symbols": ["Br", "Ti", "Ti", "Ti", "Ti", "Ti", "Ti", "Ti", "Ti", "Ti", "Ti", "Ti", "Ti", "Ti", "Ti", "Ti", "Ti", "Ti", "Ti", "Ti", "Ti", "Ti", "Ti", "Ti"], "cell": [[5.876, 0.0, 0.0], [2.938, 5.088765, 0.0], [-1.469, 0.848128, 13.923]], "positions": [[0.0, 0.0, 0.0], [7.345, 4.240638, 2.3205], [1.469, 2.544383, 0.0], [5.876, 1.696255, 2.3205], [2.938, 0.0, 0.0], [4.407, 4.240638, 2.3205], [4.407, 2.544383, 0.0], [2.938, 1.696255, 2.3205], [2.938, 5.088765, 4.641], [1.469, 4.240638, 6.9615], [1.469, 2.544383, 4.641], [-0.0, 1.696255, 6.9615], [5.876, 5.088765, 4.641], [4.407, 4.240638, 6.9615], [4.407, 2.544383, 4.641], [2.938, 1.696255, 6.9615], [2.938, 5.088765, 9.282], [1.469, 4.240638, 11.6025], [1.469, 2.544383, 9.282], [-0.0, 1.696255, 11.6025], [5.876, 5.088765, 9.282], [4.407, 4.240638, 11.6025], [4.407, 2.544383, 9.282], [2.938, 1.696255, 11.6025]]}, "relaxed_by_dft_angstrom": {"symbols": ["Br", "Ti", "Ti", "Ti", "Ti", "Ti", "Ti", "Ti", "Ti", "Ti", "Ti", "Ti", "Ti", "Ti", "Ti", "Ti", "Ti", "Ti", "Ti", "Ti", "Ti", "Ti", "Ti", "Ti"], "cell": [[5.876, 0.0, 0.0], [2.938, 5.088765, 0.0], [-1.469, 0.848128, 13.923]], "positions": [[0.003837, -0.002215, -0.123529], [7.32878, 4.231822, 2.363913], [1.483542, 2.535987, 0.024377], [5.875525, 1.71471, 2.363913], [2.939028, 0.007656, 0.021909], [4.416528, 4.235137, 2.356864], [4.400884, 2.539664, 0.021909], [2.938376, 1.696038, 2.405948], [2.938287, 5.0886, 4.615546], [1.473324, 4.244091, 6.955701], [1.462012, 2.548417, 4.658898], [-0.000829, 1.690784, 6.955701], [5.873488, 5.080096, 4.652931], [4.402027, 4.243509, 6.940941], [4.413251, 2.550892, 4.652931], [2.938325, 1.696068, 6.967723], [2.92946, 5.093696, 9.277819], [1.468557, 4.213628, 11.581737], [1.470008, 2.543801, 9.310445], [0.02317, 1.710144, 11.581737], [5.886368, 5.095222, 9.278164], [4.406322, 4.24103, 11.5017], [4.406592, 2.532176, 9.278164], [2.911138, 1.711764, 11.584557]]}}, {"cell": "close-packed stack, one Br in layer 2 from a fault", "k_mesh": [15, 15, 6], "energy_eV": -60391.82158065698, "stress_GPa": [[0.4907, -0.0136, -0.0078], [-0.0136, 0.475, 0.0045], [-0.0078, 0.0045, -0.9778]], "total_site_moment_bohr_magnetons": 0.0, "start_made_by": "the ideal lattice", "start_angstrom": {"symbols": ["Ti", "Br", "Ti", "Ti", "Ti", "Ti", "Ti", "Ti", "Ti", "Ti", "Ti", "Ti", "Ti", "Ti", "Ti", "Ti", "Ti", "Ti", "Ti", "Ti", "Ti", "Ti", "Ti", "Ti"], "cell": [[5.876, 0.0, 0.0], [2.938, 5.088765, 0.0], [-1.469, 0.848128, 13.923]], "positions": [[0.0, 0.0, 0.0], [7.345, 4.240638, 2.3205], [1.469, 2.544383, 0.0], [5.876, 1.696255, 2.3205], [2.938, 0.0, 0.0], [4.407, 4.240638, 2.3205], [4.407, 2.544383, 0.0], [2.938, 1.696255, 2.3205], [2.938, 5.088765, 4.641], [1.469, 4.240638, 6.9615], [1.469, 2.544383, 4.641], [-0.0, 1.696255, 6.9615], [5.876, 5.088765, 4.641], [4.407, 4.240638, 6.9615], [4.407, 2.544383, 4.641], [2.938, 1.696255, 6.9615], [2.938, 5.088765, 9.282], [1.469, 4.240638, 11.6025], [1.469, 2.544383, 9.282], [-0.0, 1.696255, 11.6025], [5.876, 5.088765, 9.282], [4.407, 4.240638, 11.6025], [4.407, 2.544383, 9.282], [2.938, 1.696255, 11.6025]]}, "relaxed_by_dft_angstrom": {"symbols": ["Ti", "Br", "Ti", "Ti", "Ti", "Ti", "Ti", "Ti", "Ti", "Ti", "Ti", "Ti", "Ti", "Ti", "Ti", "Ti", "Ti", "Ti", "Ti", "Ti", "Ti", "Ti", "Ti", "Ti"], "cell": [[5.876, 0.0, 0.0], [2.938, 5.088765, 0.0], [-1.469, 0.848128, 13.923]], "positions": [[0.02438, 0.017127, -0.00769], [7.342416, 4.242129, 2.225096], [1.466358, 2.514705, -0.00769], [5.843714, 1.714895, 2.336374], [2.908529, 0.017015, -0.01099], [4.410591, 4.19973, 2.334093], [4.405025, 2.545523, -0.088836], [2.975223, 1.713599, 2.334093], [2.964135, 5.103653, 4.678922], [1.470391, 4.239835, 6.905849], [1.469174, 2.514306, 4.678922], [0.009877, 1.690553, 6.96552], [5.851269, 5.103043, 4.67701], [4.406191, 4.250447, 6.958338], [4.408388, 2.543581, 4.73295], [2.929101, 1.692052, 6.958338], [2.930558, 5.089978, 9.272922], [1.454346, 4.249098, 11.606424], [1.464229, 2.550222, 9.272922], [-0.002798, 1.697871, 11.648511], [5.884253, 5.084, 9.263069], [4.420735, 4.246822, 11.604268], [4.412402, 2.541264, 9.287318], [2.939512, 1.681268, 11.604268]]}}, {"cell": "close-packed stack, one Br in layer 3 from a fault", "k_mesh": [15, 15, 6], "energy_eV": -60391.713665207026, "stress_GPa": [[0.7677, 0.0203, -0.0108], [0.0203, 0.7911, 0.0062], [-0.0108, 0.0062, -1.3357]], "total_site_moment_bohr_magnetons": 0.0, "start_made_by": "the ideal lattice", "start_angstrom": {"symbols": ["Ti", "Ti", "Ti", "Ti", "Ti", "Ti", "Ti", "Ti", "Br", "Ti", "Ti", "Ti", "Ti", "Ti", "Ti", "Ti", "Ti", "Ti", "Ti", "Ti", "Ti", "Ti", "Ti", "Ti"], "cell": [[5.876, 0.0, 0.0], [2.938, 5.088765, 0.0], [-1.469, 0.848128, 13.923]], "positions": [[0.0, 0.0, 0.0], [7.345, 4.240638, 2.3205], [1.469, 2.544383, 0.0], [5.876, 1.696255, 2.3205], [2.938, 0.0, 0.0], [4.407, 4.240638, 2.3205], [4.407, 2.544383, 0.0], [2.938, 1.696255, 2.3205], [2.938, 5.088765, 4.641], [1.469, 4.240638, 6.9615], [1.469, 2.544383, 4.641], [-0.0, 1.696255, 6.9615], [5.876, 5.088765, 4.641], [4.407, 4.240638, 6.9615], [4.407, 2.544383, 4.641], [2.938, 1.696255, 6.9615], [2.938, 5.088765, 9.282], [1.469, 4.240638, 11.6025], [1.469, 2.544383, 9.282], [-0.0, 1.696255, 11.6025], [5.876, 5.088765, 9.282], [4.407, 4.240638, 11.6025], [4.407, 2.544383, 9.282], [2.938, 1.696255, 11.6025]]}, "relaxed_by_dft_angstrom": {"symbols": ["Ti", "Ti", "Ti", "Ti", "Ti", "Ti", "Ti", "Ti", "Br", "Ti", "Ti", "Ti", "Ti", "Ti", "Ti", "Ti", "Ti", "Ti", "Ti", "Ti", "Ti", "Ti", "Ti", "Ti"], "cell": [[5.876, 0.0, 0.0], [2.938, 5.088765, 0.0], [-1.469, 0.848128, 13.923]], "positions": [[0.003505, -0.002024, 0.077913], [7.309855, 4.214499, 2.307927], [1.454329, 2.552853, -0.010823], [5.881065, 1.739761, 2.307927], [2.938051, -0.023388, -0.002078], [4.441635, 4.220641, 2.318756], [4.42728, 2.556033, -0.002078], [2.934544, 1.698251, 2.228695], [2.919788, 5.09928, 4.638886], [1.439142, 4.219287, 6.98156], [1.512889, 2.519043, 4.655256], [0.003561, 1.732789, 6.98156], [5.884596, 5.128553, 4.653607], [4.432842, 4.225718, 6.96569], [4.37684, 2.517045, 4.653607], [2.933045, 1.699116, 7.046953], [2.934765, 5.090633, 9.215743], [1.481353, 4.26129, 11.596217], [1.456975, 2.551326, 9.291993], [-0.011709, 1.675232, 11.596217], [5.8763, 5.077274, 9.272671], [4.39222, 4.249171, 11.557641], [4.417102, 2.549869, 9.272671], [2.948028, 1.690466, 11.623491]]}}], "run_times": ["r²SCAN lattice constants in the DFT code (2 atoms): 86 s on 16 vCPUs (Intel Xeon).", "r²SCAN equation of state in the DFT code (2 atoms): 23 s on 16 vCPUs (Intel Xeon).", "vibrations with the learned potential PET-MAD (96 atoms): 45 s on 16 vCPUs (AMD EPYC).", "search for sites, and vibrations, with the learned potential PET-MAD (96 atoms): 143 s on 16 vCPUs (AMD EPYC).", "r²SCAN relaxation, 4 runs (24 to 96 atoms): 23 to 661 s each on 16 vCPUs (AMD EPYC, Intel Xeon).", "r²SCAN relaxation, 4 runs (24 atoms): 319 to 392 s each on 60 vCPUs (AMD EPYC).", "search for states of lower symmetry with the learned potential PET-MAD (24 atoms): 47 s on 16 vCPUs (AMD EPYC)."]}